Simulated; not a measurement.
{"formula": "Y2NiIn8", "space_group": "P4/mmm", "property": "electric field gradients and quadrupole couplings", "method": {"name": "r²SCAN", "program": "our DFT code", "known_error": "In our tests on 74 crystals, 83 quadrupole couplings of various elements lay typically 10% from the measured ones, and within 25% four times in five, though small ones can be far off."}, "notes": ["The gradients are for atoms at rest. Vzz is the tensor's principal value of largest size. A coupling is the size of eQVzz/h, for the isotope's tabulated quadrupole moment Q (Stone, IAEA, INDC(NDS)-0833, 2021). A site's number counts its element's sites in the structure's order.", "Spin–orbit coupling is left out, which can move the gradients at and beside In. In our tests it moved some heavy elements' by next to nothing, and Bi's in Bi₂Se₃ by over half.", "The gradient at Ni is less sure than the known error says. In our repeats of gradients over 0.3 × 10²¹ V/m² that passed our other checks, our DFT code's and VASP's sizes differed by over a quarter at 17 of 48 sites of Ni and 12 of 44 of Ir, against 4% of all others."], "caution": "Some of these results are doubtful; see the notes after them.", "values": {"sites": {"Y": {"Vzz_1e21_V_per_m2": null}, "Ni": {"Vzz_1e21_V_per_m2": -0.98, "asymmetry": 0.0, "isotope": "61Ni", "quadrupole_coupling_size_MHz": 3.85, "highest_NQR_line_MHz": 1.92}, "In1": {"Vzz_1e21_V_per_m2": 12.6, "asymmetry": 0.13, "Vzz_axis": "at right angles to c", "isotope": "115In", "quadrupole_coupling_size_MHz": 235, "highest_NQR_line_MHz": 39.1}, "In2": {"Vzz_1e21_V_per_m2": 10.6, "asymmetry": 0.0, "Vzz_axis": "along c", "isotope": "115In", "quadrupole_coupling_size_MHz": 198, "highest_NQR_line_MHz": 33.0}, "In3": {"Vzz_1e21_V_per_m2": 16.1, "asymmetry": 0.27, "Vzz_axis": "at right angles to c", "isotope": "115In", "quadrupole_coupling_size_MHz": 300, "highest_NQR_line_MHz": 49.7}}}, "structure": {"cell": {"a": 4.591, "c": 12.023}, "sites": [["Y", "2g", 0, 0, 0.3084], ["Ni", "1a", 0, 0, 0], ["In", "2e", 0, 0.5, 0.5], ["In", "2h", 0.5, 0.5, 0.306], ["In", "4i", 0, 0.5, 0.1207]], "relaxed_in": "r²SCAN", "starting_structure": "a calculated one from the Open Quantum Materials Database"}, "ground_state": {"method": "r²SCAN", "program": "our DFT code", "energy_above_hull_meV_per_atom": 0, "magnetic_order": "none"}, "notes_on_the_results": {"notes": ["In 10²¹ V/m², Vzz comes out as +0.2 (asymmetry 0.00) at Y. That isn't given as a value, since it changes much with the k-points.", "By Löwdin's projections, In1's p orbital along the axis of Vzz holds 0.55 electrons, and the two across it 0.73 each on average; In2's p orbital along the axis of Vzz holds 0.59 electrons, and the two across it 0.74 each on average; In3's p orbital along the axis of Vzz holds 0.55 electrons, and the two across it 0.77 each on average. These counts move charge from anions to cations, so they compare only between sites with like neighbours, and to about 0.03 electron. In our tests such counts followed large changes of a gradient, but not always those of about 10%.", "At Ni, a coarser mesh of k-points may change the gradient by up to a quarter, or by 0.04 × 10²¹ V/m² where it is small."]}, "run_times": {"this_property": ["Our DFT code, r²SCAN single point with electric field gradients (11 atoms, 726 k-points): 12 s on 16 vCPUs (AMD EPYC).", "Our DFT code, r²SCAN single point with electric field gradients (11 atoms, 384 k-points): 23 s on 4 vCPUs (AMD EPYC).", "Our DFT code, r²SCAN single point (11 atoms, 384 k-points): 32 s on 4 vCPUs (AMD EPYC).", "Together these used 6.9 vCPU-minutes."]}}